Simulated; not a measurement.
{"formula": "AgMg(SO4)2", "space_group": "P2_1/c", "property": "band gap and magnetic moments under pressure", "method": {"name": "r²SCAN, from cells of slightly less and more volume with the shape and atoms relaxed, at 0 K", "program": "dft", "known_error": "In our tests of r²SCAN on nine mostly stiff crystals without moments, the gap's dE/d ln V was on average 1.0 eV from the measured one and its dE/dP 7 meV per GPa, though a soft crystal's error per GPa can be many times that, and those tests say nothing of a magnet's slopes."}, "notes": ["The remaining notes are on the crystal's structure and ground state.", "r²SCAN can choose the wrong magnetic order, or give one to a crystal that really has none."], "caution": "Some of these results are doubtful; see the notes after them.", "structure": {"cell": {"a": 4.978, "b": 8.581, "c": 8.29, "beta": 122.02}, "sites": [["Ag", "2a", 0, 0, 0], ["Mg", "2d", 0.5, 0, 0.5], ["S", "4e", 0.1989, 0.1798, 0.7288], ["O", "4e", 0.1193, 0.6387, 0.927], ["O", "4e", 0.2154, 0.1447, 0.2542], ["O", "4e", 0.2778, 0.1168, 0.9145], ["O", "4e", 0.4399, 0.1298, 0.6895]], "relaxed_in": "r²SCAN", "starting_structure": "a guess, made by putting other elements into another crystal's structure, and relaxing or resizing it with learned potentials"}, "values": {"gap_slope_with_pressure_meV_per_GPa": 13.2, "gap_slope_with_log_volume_eV": -0.76, "least_direct_gap_slope_with_log_volume_eV": -0.84, "log_moment_slope_with_log_volume": -0.17, "hydrostatic_bulk_modulus_GPa": 57.7}, "ground_state": {"method": "r²SCAN", "program": "dft", "energy_above_hull_meV_per_atom": 0, "band_gap_eV": 0.85, "magnetic_order": "antiferromagnetic"}, "notes_on_the_results": {"notes": ["With 2% less and more volume (steps of 0.02 in ln V), and the shape and atoms relaxed, in the same magnetic order, the pressure changes by +1.22 and −1.09 GPa, which is a bulk modulus of 57.7 GPa. Each 1% of volume changes a by 0.45%, b by 0.09% and c by 0.30%, and the angles too.", "The r²SCAN gap changes by +15 meV when squeezed and by −15 meV when stretched, so dE/d ln V is −0.76 eV and dE/dP is 13.2 meV per GPa.", "The least direct gap changes by +17 meV when squeezed and by −17 meV when stretched, so its dE/d ln V is −0.84 eV and its dE/dP is 14.5 meV per GPa.", "The integral of the spin density's size, which is 0.08 μB per atom, changes by +0.33% when squeezed and by −0.36% when stretched, so d ln m/d ln V is −0.17.", "A slope of under 1 eV in the volume is within the method's error, so even its sign is unsure.", "The remaining notes are on the crystal's structure and ground state.", "Without a U, the gap in r²SCAN of a compound with moments on an open d shell can be several times too narrow."]}, "run_times": {"this_property": ["r²SCAN relaxation in a fixed cell, 7 runs (24 atoms, 144 k-points, spin-polarised): from 43 s (1 step) to 1.8 min (5 steps) on 16 vCPUs (AMD EPYC), summing to 9.6 min.", "r²SCAN single point with band energies, 3 runs (24 atoms, 144 k-points, bands at 89 k-points, spin-polarised): 43 to 60 s each on 16 vCPUs (AMD EPYC), summing to 2.5 min.", "Together these used 3.2 vCPU-hours."]}}